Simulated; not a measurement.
{"material": "amorphous Ta₉₅Ge₅ oxide", "nominal_atomic_percent": {"Ge": 1.44, "O": 71.22, "Ta": 27.34}, "how_its_cells_were_made": "The learned potential PET-MAD-S 1.6 cooled 6 melts of about 100 atoms (starting temperature 3900 to 4400 K) at 87 to 97 K/ps, with its pressure corrected to DFT's, to 45% of their starting temperature, and then to 300 K in a few ps. VASP, in r²SCAN+rVV10 without spin, then relaxed each glass's atoms and volume at 0 K. Springs kept the hot anions from pairing. So fast a quench leaves more disorder than a real glass has, and the composition may really crystallise or unmix.", "cell": "Number 5 of 6. One cell's values scatter about the glass's.", "atoms_in_the_cell": {"Ge": 1, "O": 72, "Ta": 28}, "structure": {"method": "A learned potential's quench, last relaxed in r²SCAN+rVV10 by our DFT code.", "cubic_cell_side_angstrom": 11.312, "positions_angstrom": {"Ge": [[2.78, 0.29, 6.71]], "O": [[1.4, 6.37, 4.63], [3.73, 9.1, 9.51], [5.75, 4.59, 8.92], [9.33, 2.54, 3.45], [5.06, 2.47, 10.92], [3.23, 6.4, 8.29], [2.22, 10.15, 7.47], [0.9, 3.91, 5.49], [7.7, 2.04, 0.01], [6.3, 7.3, 9.52], [6.59, 2.03, 8.14], [5.48, 11.15, 9.86], [0.53, 2.23, 1.9], [9.01, 2.21, 9.11], [5.96, 9.37, 8.0], [10.08, 3.66, 0.38], [0.23, 8.18, 7.07], [1.3, 9.12, 4.9], [2.37, 0.62, 9.48], [9.13, 8.61, 8.07], [2.16, 9.96, 0.05], [6.92, 9.17, 2.78], [2.56, 2.67, 3.96], [9.83, 7.7, 10.51], [0.28, 4.83, 2.74], [0.81, 5.28, 11.06], [3.83, 8.95, 2.87], [8.02, 10.97, 7.89], [7.75, 9.6, 5.31], [7.03, 1.34, 2.87], [8.53, 5.31, 8.35], [4.36, 0.66, 7.34], [3.96, 3.74, 6.48], [2.06, 2.97, 11.08], [5.76, 0.07, 1.1], [5.28, 11.21, 3.99], [7.03, 3.73, 2.23], [2.73, 6.99, 0.07], [0.02, 3.33, 8.13], [7.28, 7.31, 6.85], [5.36, 5.72, 6.79], [9.29, 11.09, 3.6], [3.65, 5.09, 4.21], [1.65, 1.64, 7.18], [9.96, 8.18, 4.35], [0.03, 9.99, 9.29], [1.55, 8.6, 2.23], [11.27, 6.12, 8.71], [7.64, 6.64, 1.11], [4.88, 8.99, 0.58], [5.32, 2.67, 4.47], [10.26, 0.87, 7.01], [0.53, 10.96, 2.84], [1.39, 8.01, 9.51], [9.34, 8.94, 1.8], [3.63, 2.72, 8.85], [0.07, 1.73, 10.14], [4.49, 2.43, 1.99], [7.77, 1.48, 5.67], [0.05, 1.46, 4.6], [3.6, 4.95, 10.34], [1.99, 4.37, 8.69], [10.43, 6.04, 6.14], [2.49, 4.28, 1.87], [9.61, 3.35, 6.42], [4.93, 5.17, 1.18], [9.79, 0.78, 1.04], [7.14, 4.2, 5.14], [3.27, 0.06, 2.47], [7.35, 9.34, 10.86], [5.98, 5.96, 3.77], [2.82, 0.16, 4.96]], "Ta": [[5.2, 4.58, 5.2], [8.49, 8.16, 0.38], [6.76, 6.07, 8.21], [10.81, 8.21, 8.85], [3.75, 3.73, 0.44], [2.98, 8.57, 0.94], [1.82, 4.56, 3.98], [0.62, 3.98, 1.11], [3.97, 4.64, 8.16], [7.59, 9.17, 7.12], [6.46, 5.48, 2.09], [2.0, 10.04, 3.42], [6.29, 1.85, 1.19], [5.09, 1.45, 8.94], [7.6, 2.58, 4.2], [1.92, 6.15, 9.74], [11.28, 2.3, 6.22], [3.92, 1.49, 3.66], [10.21, 4.9, 7.57], [1.55, 2.45, 9.17], [5.53, 9.23, 9.89], [1.98, 10.08, 9.4], [9.64, 2.04, 10.92], [10.59, 1.15, 2.79], [8.48, 1.37, 7.49], [0.18, 7.6, 5.32], [8.68, 9.41, 3.63], [5.32, 10.14, 2.5]]}}, "density": {"method": "The volume that VASP's r²SCAN+rVV10 gave after the learned potential's quench.", "known_error": "It was 4% from the measured density (root mean square) in 45 oxide glasses and dense films.", "g_per_cm3": 7.22}, "thermal_conductivity": {"method": "Calculated by the harmonic theory of Allen and Feldman, in r²SCAN+rVV10 without spin, by our plane-wave PAW DFT code. That relaxed the cell's atoms again at its volume, to 0.003 eV/Å, and found its force constants by perturbation theory, at 500 eV and Γ. They were interpolated to 4×4×4 wavevectors, with the long-ranged forces of the Born charges. A mode's diffusivity sums its couplings to the others by the heat flux, and we gave that sum's delta function a Gaussian's standard deviation of 1.1 meV, which is four spacings of the lower half of the modes. The modes have Bose–Einstein statistics, and the structure is frozen at every temperature. Anharmonicity, the long free paths of sound waves, any electrons' heat and a film's interfaces are left out.", "known_error": "It usually reads low, and it failed its check on films. For about 55 bulk oxide glasses at room temperature, it gave a median 0.8 of the measured value, and 0.65 to 1.1 for eight in ten. About a quarter of those were measured as diffusivities, which we multiplied by our own heat capacities. For 19 oxide and nitride films the median was 0.8 too, but that range was 0.5 to 1.6, and it predicted the changes between one laboratory's films no better than assuming none. In–Zn and In–Ga–Zn oxides read 0.45 to 0.75, and no oxide of Hf or Zr could be checked. Other temperatures are nearly unchecked, and the cold values can be much lower still, as Si₃N₄'s was at 100 K.", "at_300_k_w_per_m_k": 0.613, "along_x_y_and_z_at_300_k_w_per_m_k": [0.647, 0.569, 0.625], "by_temperature_w_per_m_k": {"100 K": 0.33, "150 K": 0.436, "200 K": 0.513, "250 K": 0.57, "300 K": 0.613, "400 K": 0.671, "500 K": 0.705, "600 K": 0.727}}, "dielectric_response": {"method": "Perturbation theory in r²SCAN+rVV10 by our DFT code, on a shifted 2×2×2 mesh, with the ions' part from the harmonic modes at Γ. One soft mode can dominate that part in a cell.", "known_error": "These weren't themselves checked against measurements. In 356 oxide cells both constants were a median 2% above those of a method in VASP, whose static constant erred by about 25% against measured oxides. That one was 1.6 to 1.8 times too high for five of nine films with much La or Zr, and only 0.4 to 0.6 of the four highest measured constants, those of Nb₂O₅, SrTa₂O₆, LaLuO₃ and a bismuth borate.", "electronic_dielectric_constant": 4.16, "static_dielectric_constant": 18.8, "mean_born_charges_e": {"Ge": 3.86, "O": -2.46, "Ta": 6.19}}, "run_times": ["r²SCAN+rVV10 relaxation, perturbation theory with a field and Allen–Feldman sums in our DFT code (101 atoms): 629 s on 16 vCPUs (AMD EPYC)."]}